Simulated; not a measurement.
{"formula": "MnIn(BO3)2", "space_group": "P-1", "property": "band gap", "method": {"name": "HSE06, without phonons or spin–orbit coupling", "program": "dft", "known_error": "In our tests on 44 magnetic insulators of 3d metals, HSE06 missed the measured gap, mostly an edge of absorption, by 0.7 eV on average, and was usually too wide."}, "notes": ["Whether the gap is direct is judged in the zone of the magnetic cell, which is twice as large as the crystal's primitive cell and folds its bands.", "Excitations within a partly filled d shell can absorb light far below this gap.", "HSE06 with spin–orbit coupling isn't set up here for magnets.", "Spin–orbit coupling, which is left out, may change this gap.", "The remaining notes are on the crystal's structure and ground state.", "r²SCAN+U can choose the wrong magnetic order, or give one to a crystal that really has none."], "values": {"band_gap_eV": 3.15, "gap_type": "indirect", "least_direct_gap_eV": 3.25, "band_gap_with_spin_orbit_eV": null, "sizes_of_the_largest_moments_within_atomic_spheres_μB": {"Mn": 3.4}}, "structure": {"cell": {"a": 4.661, "b": 4.73, "c": 5.626, "alpha": 89.87, "beta": 66.55, "gamma": 62.04}, "sites": [["Mn", "1a", 0, 0, 0], ["In", "1g", 0, 0.5, 0.5], ["B", "2i", 0.4956, 0.7575, 0.2366], ["O", "2i", 0.2042, 0.0363, 0.2335], ["O", "2i", 0.2166, 0.2231, 0.7641], ["O", "2i", 0.4985, 0.4699, 0.2517]], "relaxed_in": "r²SCAN+U (U = 1.7 eV on Mn)", "starting_structure": "a calculated one from the Alexandria database"}, "ground_state": {"method": "r²SCAN+U", "program": "dft", "energy_above_hull_meV_per_atom": 10, "band_gap_eV": 1.6, "magnetic_order": "antiferromagnetic"}, "run_times": {"this_property": ["HSE06 single point with band energies (20 atoms, 40 k-points, bands at 8 k-points, spin-polarised): 51 s on 16 vCPUs (AMD EPYC)."]}}